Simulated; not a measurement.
{"formula": "Pd3Au2Sn8", "space_group": "Cmmm", "property": "Bader charges", "method": {"name": "r²SCAN, with Bader's analysis of the density", "program": "our DFT code", "known_error": "In our tests on over 100 crystals, our DFT code's and VASP's mean charges of an element differed by 0.01 e in the median, and by about 0.3 e at most, in perchlorates, where our DFT code's match a calculation with all the electrons."}, "notes": ["Sites are numbered by element in the order of the structure's list, and are given only where an element's atoms differ by 0.05 e or more.", "A Bader charge is not an oxidation state: in a salt it's usually smaller, and in an alloy it also counts how the atoms share the space.", "Our own script averages the atoms' charges, and gives any maximum of the density on a bond between two like atoms of a non-metal or metalloid to those atoms.", "Electrons between the atoms, as in an electride, count as an atom's unless the density has a maximum there.", "The values leave out spin–orbit coupling.", "The remaining notes are on the crystal's structure and ground state.", "r²SCAN puts grey tin, the reference for Sn, about 0.1 eV per atom too far below white tin, the metal (against the real difference in Mehl et al., arXiv:2010.07168). So a metal's formation energy can be about 0.1 eV too high for each Sn atom, as our fit to measured intermetallics also finds, with a wide scatter. That changes its energy above the hull only where elemental Sn is a competing phase."], "values": {"mean_charges_e": {"Pd": -0.63, "Au": -0.85, "Sn": 0.45}, "charges_of_unlike_sites_e": {"Pd1": -0.49, "Pd2": -0.7}, "mean_basin_volumes_Å3": {"Pd": 19.9, "Au": 25.0, "Sn": 23.4}}, "structure": {"cell": {"a": 9.39, "b": 13.767, "c": 4.593}, "sites": [["Pd", "2a", 0, 0, 0], ["Pd", "4h", 0.2489, 0, 0.5], ["Au", "4i", 0, 0.2562, 0], ["Sn", "4j", 0, 0.1249, 0.5], ["Sn", "4j", 0, 0.3849, 0.5], ["Sn", "8p", 0.249, 0.123, 0]], "relaxed_in": "r²SCAN", "starting_structure": "a calculated one from the Alexandria database"}, "ground_state": {"method": "r²SCAN", "program": "our DFT code", "energy_above_hull_meV_per_atom": 132, "magnetic_order": "none"}, "notes_on_the_results": {"notes": ["The remaining notes are on the crystal's structure and ground state.", "The crystal's relaxation began in space group P2/m with 13 atoms in the primitive cell, and ended within 0.03 Å of the higher symmetry of space group Cmmm."]}, "run_times": {"this_property": ["Our DFT code, r²SCAN single point with Bader charges (13 atoms, 288 k-points): 36 s on 16 vCPUs (Intel Xeon)."]}}